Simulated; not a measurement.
{"formula": "C15H14N2OS", "space_group": "P-1", "property": "band gap", "method": {"name": "HSE06, without phonons or spin–orbit coupling, but for the values that name the coupling", "program": "dft", "known_error": ""}, "notes": ["HSE06's band edges were sought on its k-mesh, at points where the ground state's bands lie at or near their edges, and where its own levels pointed to a narrower gap. So a place that symmetry doesn't fix is usually taken from those bands, and is only rough.", "Coordinates of k are in the reciprocal axes of the conventional cell."], "structure": {"cell": {"a": 8.303, "b": 8.613, "c": 10.754, "alpha": 90.95, "beta": 107.68, "gamma": 116.19}, "sites": [["C", "2i", -0.0024, 0.3243, 0.4441], ["C", "2i", 0.0429, 0.1653, 0.6225], ["C", "2i", 0.0696, 0.7756, 0.4651], ["C", "2i", 0.1811, 0.3711, 0.4451], ["C", "2i", 0.206, 0.9734, 0.0556], ["C", "2i", 0.218, 0.4262, 0.0696], ["C", "2i", 0.2251, 0.2076, 0.621], ["C", "2i", 0.233, 0.5793, 0.1276], ["C", "2i", 0.2489, 0.4188, 0.9499], ["C", "2i", 0.2953, 0.3143, 0.5339], ["C", "2i", 0.2859, 0.7275, 0.0683], ["C", "2i", 0.293, 0.5653, 0.8881], ["C", "2i", 0.313, 0.7207, 0.9471], ["C", "2i", 0.3355, 0.1333, 0.7113], ["C", "2i", 0.4158, 0.9568, 0.2604], ["H", "2i", -0.0114, 0.0814, 0.6897], ["H", "2i", 0.0929, 0.6334, 0.6261], ["H", "2i", 0.0954, 0.9622, 0.0952], ["H", "2i", 0.1425, 0.909, 0.9529], ["H", "2i", 0.2121, 0.8097, 0.4654], ["H", "2i", 0.1824, 0.3128, 0.1186], ["H", "2i", 0.2031, 0.5852, 0.2183], ["H", "2i", 0.2355, 0.4511, 0.3763], ["H", "2i", 0.2408, 0.3004, 0.9054], ["H", "2i", 0.3022, 0.1119, 0.0626], ["H", "2i", 0.3178, 0.5605, 0.795], ["H", "2i", 0.3517, 0.8367, 0.901], ["H", "2i", 0.4391, 0.3529, 0.5354], ["H", "2i", 0.4497, 0.1059, 0.5715], ["O", "2i", 0.3069, 0.0857, 0.8123], ["N", "2i", 0.3117, 0.8882, 0.1321], ["N", "2i", 0.472, 0.1174, 0.6709], ["S", "2i", 0.4155, 0.126, 0.3396]], "relaxed_in": "r²SCAN+rVV10", "starting_structure": "a measured one from the Crystallography Open Database"}, "values": {"band_gap_eV": 3.6, "gap_type": "indirect", "valence_top_at": "zone-boundary point k = (0.5, 0, 0)", "conduction_bottom_at": "near k = (0.15, 0.2, −0.4)", "least_direct_gap_eV": 3.67, "least_direct_gap_at": "near k = (0.14, 0.19, −0.32)", "band_gap_with_spin_orbit_eV": 3.6}, "ground_state": {"method": "r²SCAN+rVV10", "program": "dft", "energy_above_hull_meV_per_atom": 190, "band_gap_eV": 2.81, "magnetic_order": "none"}, "notes_on_the_results": {"notes": ["Spin–orbit coupling doesn't change the gap in r²SCAN on this structure, and so is taken not to change HSE06's.", "The remaining notes are on the crystal's structure and ground state.", "Its volume ends 8% smaller than in the measured structure from which it began. The calculation leaves out thermal and zero-point expansion."]}, "run_times": {"this_property": ["HSE06 single point with band energies (66 atoms, 18 k-points, bands at 9 k-points): 76 s on 32 vCPUs (Intel Xeon).", "r²SCAN single point, 2 runs (66 atoms): 13 s (18 k-points) and 52 s (80 k-points) on 16 vCPUs (Intel Xeon).", "r²SCAN single point with band energies, 3 runs (66 atoms, 18 k-points): from 19 s (bands at 30 k-points) to 36 s (bands at 69 k-points) on 16 vCPUs (Intel Xeon), summing to 85 s.", "r²SCAN+SOC single point with band energies (66 atoms, 18 k-points, with a search for the band edges over many further k-points): 46 s on 16 vCPUs (Intel Xeon).", "Together these used 93 vCPU-minutes.", "Of these, the runs added for a study of the band edges with spin–orbit coupling (methods run: r²SCAN, r²SCAN+SOC) used 52 vCPU-minutes.", "A calculation may also rest on runs that weren't added for it."]}}